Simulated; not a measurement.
{"formula": "Mg6ZnSn", "space_group": "Amm2", "property": "relaxed structure and formation energy", "method": {"name": "r²SCAN", "program": "dft", "known_error": "On alloys and other crystals with few anions or none in our tests, it missed measured formation enthalpies by 0.05 eV per atom and volumes by 1.5% on average. Its competing phases and elements may have used any of our builds. Put on one zero, their energies agreed within 0.13 meV per atom in nine of ten, but about one magnetic run in fifty ended in another state."}, "notes": ["A learned potential took the relaxation's first steps, and DFT finished it. No distortion of lower symmetry was looked for, except any that an order of spins or orbitals brings, so the crystal may be unstable against one.", "The values with spin–orbit coupling rest on a further run, with no atom moved. All the others leave it out.", "The hull is built from a list of measured and predicted phases of these elements, in the same method. Most of those were relaxed by a learned potential and then loosely by DFT, which in a few left the potential's cell as it was.", "The states at the Fermi level are averaged over about 0.1 eV.", "A label such as Mg1 counts that element's sites, in the structure's order.", "The formation energy is relative to hcp Mg, hcp Zn and grey Sn.", "The relaxed crystal is itself among the listed phases, one from the Materials Project.", "r²SCAN puts grey tin, the reference for Sn, about 0.1 eV per atom too far below white tin, the metal (against the real difference in Mehl et al., arXiv:2010.07168). So a metal's formation energy can be about 0.1 eV too high for each Sn atom, as our fit to measured intermetallics also finds, with a wide scatter. That changes its energy above the hull only where elemental Sn is a competing phase."], "values": {"formation_energy_eV_per_atom": -0.023, "energy_above_hull_meV_per_atom": 106, "cohesive_energy_eV_per_atom": 1.9, "band_gap_eV": 0.0, "states_at_fermi_level_per_eV_per_atom": 0.36, "unenhanced_sommerfeld_coefficient_mJ_per_K2_per_mol_of_atoms": 0.85, "density_g_per_cm3": 3.21, "volume_Å3_per_atom": 21.36, "magnetic_order": "none", "formation_energy_with_spin_orbit_eV_per_atom": -0.022, "band_gap_with_spin_orbit_eV": 0.0, "states_at_fermi_level_with_spin_orbit_per_eV_per_atom": 0.36, "dimensions_of_bonding": 3, "is_polar": true, "nearest_neighbours_Å": {"Mg–Mg": 3.03, "Mg–Zn": 3.05, "Mg–Sn": 3.09}, "neighbours": {"Mg1": "10 Mg at 3.03 to 3.26 Å and 2 Zn at 3.05 Å [anticuboctahedron]", "Mg2": "10 Mg at 3.08 to 3.26 Å and 2 Sn at 3.09 Å [anticuboctahedron]", "Mg3": "8 Mg at 3.03 to 3.42 Å, 2 Zn at 3.05 Å and 2 Sn at 3.11 Å [anticuboctahedron]", "Mg4": "2 Zn at 3.06 and 3.14 Å, 8 Mg at 3.08 to 3.26 Å and 2 Sn at 3.09 and 3.11 Å [anticuboctahedron]", "Zn": "10 Mg (6 at 3.05, 2 at 3.06 and 2 at 3.14 Å) and 2 Sn at 3.26 Å [anticuboctahedron]", "Sn": "10 Mg (4 at 3.09 and 6 at 3.11 Å) and 2 Zn at 3.26 Å [anticuboctahedron]"}, "lowest_mixture_of_other_formulas": [{"formula": "Mg", "share_of_atoms": 0.438}, {"formula": "Mg2Sn", "space_group": "Fm-3m", "share_of_atoms": 0.375, "formation_energy_eV_per_atom": -0.26, "structure_is_from": "the Materials Project"}, {"formula": "MgZn2", "space_group": "P6_3/mmc", "share_of_atoms": 0.188, "formation_energy_eV_per_atom": -0.165, "structure_is_from": "the Materials Project"}], "energy_above_that_mixture_meV_per_atom": 106}, "structure": {"cell": {"a": 4.97, "b": 6.511, "c": 10.564}, "sites": [["Mg", "2a", 0, 0, 0], ["Mg", "2a", 0, 0, 0.4994], ["Mg", "4d", 0, 0.2376, 0.2465], ["Mg", "4e", 0.5, 0.2495, 0.4219], ["Zn", "2b", 0.5, 0, 0.167], ["Sn", "2b", 0.5, 0, 0.6731]], "relaxed_in": "r²SCAN", "before_relaxation": {"source": "a calculated one from the Alexandria database", "space_group": "Amm2", "cell": {"a": 4.941, "b": 6.623, "c": 10.698}, "sites": [["Mg", "2a", 0, 0, 0], ["Mg", "2a", 0, 0, 0.4992], ["Mg", "4d", 0, 0.237, 0.2456], ["Mg", "4e", 0.5, 0.2493, 0.4212], ["Zn", "2b", 0.5, 0, 0.1677], ["Sn", "2b", 0.5, 0, 0.6718]]}}, "notes_on_the_results": {"notes": ["Another structure of this formula, one from Alexandria in space group P4/mmm, lies 48 meV per atom below the crystal. That structure has a formation energy of −0.070 eV per atom and 21.0 Å³ per atom, and is listed with 8 atoms in its primitive cell. On its own mesh of k-points, that structure's gap is zero in r²SCAN.", "No moments survive from a start with parallel spins."]}, "run_times": {"relaxation_and_ground_state": ["The learned potential PET-MAD, first guess at the structure, which DFT may not use (8 atoms): 13 s on 4 vCPUs (Intel Xeon).", "r²SCAN single point, 4 runs (8 atoms): from 8 s (192 k-points, light settings) to 20 s (576 k-points) on 4 vCPUs (Intel Xeon), summing to 57 s.", "r²SCAN relaxation, 2 runs (8 atoms): 15 s (252 k-points, 5 steps) and 18 s (576 k-points, 4 steps) on 16 vCPUs (Intel Xeon).", "r²SCAN single point with band energies (8 atoms, 240 k-points, bands at 218 k-points): 12 s on 16 vCPUs (Intel Xeon).", "r²SCAN single point with density of states (8 atoms, 126 k-points, 1,008-point k-mesh for the density of states): 15 s on 16 vCPUs (Intel Xeon).", "r²SCAN+SOC single point with density of states (8 atoms, 126 k-points, 1,008-point k-mesh for the density of states): 42 s on 16 vCPUs (Intel Xeon).", "Together these used 32 vCPU-minutes."]}}